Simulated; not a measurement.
{"formula": "CaTa2Ir2", "space_group": "I4/mmm", "property": "plasma frequency and Fermi velocity", "method": {"name": "r²SCAN", "program": "The DFT code and BoltzTraP2 26.3.1", "known_error": "In our tests on 28 metals, its plasma frequencies missed the measured ones by 13% in the median and were mostly too high, most of all in the magnets Fe and FeSn, at 1.7 and 2.6 times the measured."}, "notes": ["BoltzTraP2 interpolated the bands from 180 irreducible k-points. The sums over the Fermi surface are at 300 K, without spin–orbit coupling. The plasma frequency is Drude's, unscreened. All electrons are taken to have one mean free path λ, which isn't calculated. Correlations that make electrons heavier are left out."], "values": {"plasma_frequency_eV": 3.55, "rms_fermi_velocity_1e5_m_per_s": 4.23, "resistivity_times_mean_free_path_1e-16_ohm_m2": 18.1, "lowest_plasma_frequency_eV": 3.54, "highest_plasma_frequency_eV": 3.57, "resistivity_times_mean_free_path_along_best_axis_1e-16_ohm_m2": 15.8, "resistivity_times_mean_free_path_along_worst_axis_1e-16_ohm_m2": 19.6}, "structure": {"cell": {"a": 4.429, "c": 10.483}, "sites": [["Ca", "2a", 0, 0, 0], ["Ta", "4d", 0, 0.5, 0.25], ["Ir", "4e", 0, 0, 0.3754]], "relaxed_in": "r²SCAN", "starting_structure": "a calculated one from the Open Quantum Materials Database"}, "ground_state": {"method": "r²SCAN", "program": "dft", "energy_above_hull_meV_per_atom": 0, "magnetic_order": "none"}, "notes_on_the_results": {"notes": ["The plasma frequency is 3.54 eV in the ab plane and 3.57 along c, with a root mean square of 3.55. On their own k-mesh, these sums have 0.55 states per eV and atom at the Fermi level.", "The resistivity times λ is 19.6 × 10⁻¹⁶ Ω m² in the ab plane and 15.8 along c, with a harmonic mean of 18.1."]}, "run_times": {"this_property": ["r²SCAN single point with band energies, 3 runs (5 atoms, 512 k-points): from 11 s (bands at 89 k-points) to 25 s (bands at 320 k-points) on 4 vCPUs (AMD EPYC), summing to 50 s.", "BoltzTraP2, band interpolation and Boltzmann transport, 2 runs (5 atoms, 4 bands): 4 s (89 irreducible k-points) and 6 s (180 irreducible k-points) on 4 vCPUs (Intel Xeon).", "Together these used 4.0 vCPU-minutes."]}}